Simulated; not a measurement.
{"defect": "Si in place of Al", "place": "2.5 Å into the amorphous Al₂O₃ from interface 2, the lower (001) face of Si under Al₂O₃", "stack": "Al₂O₃ on Si(001)", "series": ["Si on the Al site of amorphous Al₂O₃ in a stack of Al₂O₃ on Si(001), by its depth at interface 2, the lower (001) face of Si under Al₂O₃"], "model": "The clean cell has 255 atoms and is 10.9 × 10.9 Å in the plane. It repeats 17 Å of Si and 15 Å of amorphous Al₂O₃, with no vacuum. The cell is a periodic stack of 17 Å of Si(001), at its own r²SCAN lattice in the plane, and 15 Å of amorphous Al₂O₃, of about 3.2 g/cm³. The channel's two faces have 24 Si–O and 4 Si–H bonds, and 2 Si–Si between their own atoms. The film has just enough oxygen to close every shell. The learned potentials NEP89 and PET-MAD melted the film and cooled it over about 110 ps, with restraints that kept the faces' chosen bonds, the layers and a small dipole, and kept it from crystallising. It was chosen from several such quenches for a clean gap and a weak field in the channel, in r²SCAN. r²SCAN made and undid 12 defects in it, to let it settle, and relaxed its atoms and its period. A real interface has many local structures, and this is only one model. The disorder of so small a cell leaves a built-in field of about 0.7 V/nm in the film, in HSE06, which shifts its levels with depth.", "method": "Plane-wave PAW DFT in our DFT code, with waves that fade out about a cutoff of 510 eV and end at 561, the one k-point (¼, ¼, ¼) and 0.01 eV of Gaussian smearing. The meta-GGA r²SCAN and the screened hybrid HSE06 each relaxed all the atoms, at a fixed lattice. The learned potential PET-MAD, which knows no charge, relaxed 48 starts near this site and proposed 15 forms. Rough neutral single points, and then the relaxed states' orbitals, suggested which charges could be stable with the Fermi level between about -1.6 and 2.2 eV on HSE06's scale below. No charge past ±4 was tried, nor past ±2 in a cell that differs from the clean one only by an O atom or an added H. r²SCAN relaxed the likeliest forms, and some that were built by rule, with the charge +1 or 0. In each charge that it held, it also relaxed any new form among the lowest two that another learned potential found from those forms and 32 or more distortions. That search had two rounds, whose starts and forms are counted together, repeats included. The second had more and other distortions, and handed up to twice as many forms to r²SCAN. In the end each charge's Gaussian was moved across the layers from the defect's centre, by its fitted dipole over that charge and by 4 Å at most. The dipole was fitted again there, and that correction is the one used unless it gave a lower energy. The forms were then ranked again. HSE06 relaxed the lowest of them and further starts, with the charge +1 or 0. Each charge's lowest state was then solved again, in every functional, with a free spin and a search for lower electronic states. A charge counts only if it stays at the defect. Its periodic images are removed by this study's own solution of Komsa and Pasquarello's model, with a Gaussian charge and a fitted dipole between layers of calculated permittivity, lined up at the far atoms. As a check, HSE06 relaxed each state again in a cell of twice the area, without that search. A layer's band edges are calculated apart, in the same functional on a k-mesh, and lined up by the potential at its inner atoms. They are the bulk material's, and lack a thin layer's confinement, though a monolayer's are those of the lone sheet. A crystal's have r²SCAN's shift from spin–orbit coupling, which nothing else has, and a glass's lie in the tails of its bands. No energy has vibrations or temperature.", "known_errors": "Against 10 measured levels of dangling bonds at Si and SiC under SiO₂, HSE06 was 0.58 eV off on average (28% of the gap). That failed our check, as it did no better between like cases than predicting no change. On Si its +1/0 levels were on average 0.31 eV too low (28%), and its 0/−1 levels 0.13 eV too high (12%). On SiC those of a C adatom over a second-layer C, which may not be the measured centre, were 2.01 eV too high (62%). Against 46 measured levels of main-group defects in bulk crystals, placed in the middle of such stacks' channels, HSE06 gave a value for 43, and was 0.13 eV off on average (7% of the gap). That missed our marks, but beat predicting no change between like cases. Against 24 measured levels of transition metals placed likewise, HSE06 was 0.18 eV off on average (13% of the gap). That passed our check. Against 9 measured levels in insulators, which are less surely assigned, HSE06 gave a value for 7, and was 0.54 eV off on average (8% of the insulator's calculated gap), mostly too low. That missed our marks, but beat predicting no change between like cases. Against 36 measured valence offsets at insulators, HSE06 was 0.73 eV off on average (36% of their size), mostly too low. That missed our marks, but beat predicting no change between like cases. HSE06's isotropic hyperfine couplings were a median of 22% from 9 measured ones. That missed our marks, but beat predicting no change between like cases. This stack's HSE06 barrier for holes from Si into amorphous Al₂O₃, as a mean over its interfaces, is 0.44 eV (14%) under the median of 4 laboratories' measurements, which span 0.8 eV. This stack's HSE06 barrier for electrons from the valence edge of Si into amorphous Al₂O₃, as a mean over its interfaces, is 0.74 eV (22%) under the median of 2 laboratories' measurements. A 4×4 k-mesh moved r²SCAN's formation energies of seven defects by up to 0.03 eV (about 1%) in a stack on Si that is 12 Å wide, and a Si vacancy's by 0.18 eV (about 5%) in one of 11 Å. The search for forms had one round unless the method says two, and it can miss a lower one, above all in a glass. After one round, a harder search put some charge over 0.1 eV lower in r²SCAN in 18 of 70 random defects, by 0.55 eV on average (19% of those formation energies) and up to 1.3. After two, a third round did so in 8 of 50 others, by 0.47 eV on average (23% of those formation energies) and up to 1.0. A state with fewer than two unpaired electrons had our DFT code's light search for lower electronic states, and its standard one lowered none of 180 such states. In 139 defects, VASP's r²SCAN levels on the same structures differed by 0.02 eV on average (0.8% of the first layer's HSE06 gap).", "notes": ["In HSE06 these atoms have left their sites in the clean stack, by up to 1.8 Å: in charge +1, Al252. The energies and levels of such a charge include that rearrangement.", "None of the other charges that were tried gave HSE06 a deep level in that range. This cell can't show a shallow level.", "The defect may have further levels in its own layer's wider gap, since a charge whose orbital lies in the bands of Si can't be kept on it here.", "In the cell of twice the area, the stack rearranged far from the defect in charge +1, so that gives no check."], "conventions": "Edges, levels and orbitals count from each functional's own valence edge of Si, where that layer comes nearest to the defect. A formation energy has the Fermi level there, and exchanges atoms with Si and fcc Al. A solid element has its r²SCAN structure, a dense k-mesh, and no spin unless it's Cr, Mn, Fe, Co or Ni. A hybrid's energy for a metal is a doubtful zero, as the program often warned there of an unstable state, and its search lowered Co and Ni by 0.1 to 0.3 eV an atom. Atoms keep their numbers in the clean stack. The near atoms' places count from the defect's centre, with z across the layers. Each is at its periodic image nearest that, so a bond may cross the cell's edge. An IAO charge is an atom's charge in our DFT code's intrinsic atomic orbitals.", "the_site_in_the_clean_stack_in_HSE06": {"atoms": [{"atom": "Al133", "bonds_angstrom": ["O 1.709", "O 1.741", "O 1.784", "O 1.809"], "bond_angles_degrees": [98.6, 104.2, 104.7, 109.3, 117.2, 121.0], "iao_charge": 1.38}]}, "band_edges_eV": {"HSE06": {"Si": {"valence": 0.0, "conduction": 1.13}, "amorphous Al₂O₃": {"valence": -3.23, "conduction": 2.21}}, "HISS": {"Si": {"valence": 0.0, "conduction": 1.41}, "amorphous Al₂O₃": {"valence": -3.68, "conduction": 2.83}}, "TASK": {"Si": {"valence": 0.0, "conduction": 1.0}, "amorphous Al₂O₃": {"valence": -2.91, "conduction": 3.21}}, "r²SCAN": {"Si": {"valence": 0.0, "conduction": 0.76}, "amorphous Al₂O₃": {"valence": -2.62, "conduction": 1.75}}, "G₀W₀ from HSE06, in the bulk crystal, on HSE06's scale, with no like correction to the defect's levels": {"known_error": "G₀W₀'s edges aren't shown to be better than the hybrids'. It has no vertex terms or vibrations, its gap of Si is 1.41 eV, or 26% over the 1.12 measured at room temperature, and a start from r²SCAN made seven crystals' gaps 6 to 15% narrower.", "Si": {"valence": -0.55, "conduction": 0.86}}}, "lowest held charges as the Fermi level rises through the gap of Si": {"HSE06": ["+1"], "HISS": ["+1"], "TASK": ["+1"], "r²SCAN": ["+1"]}, "charge_states": [{"charge": "+1", "in_HSE06": {"net_spin_moment_mu_B": 0, "atoms": [{"atom": "Si256", "bonds_angstrom": {"O185": 1.594, "O124": 1.604, "O222": 1.634, "O179": 1.726}, "bond_angles_degrees": [98.5, 100.2, 107.0, 112.1, 112.6, 122.5], "iao_charge": 1.8}, {"atom": "O117", "bonds_angstrom": {"Si1": 1.626, "Si6": 1.643}, "bond_angles_degrees": [149.8], "iao_charge": -0.89, "iao_charge_in_the_clean_stack": -0.84}, {"atom": "Al182", "bonds_angstrom": {"O142": 1.704, "O147": 1.807, "O207": 1.872, "O119": 1.916}, "bond_angles_degrees": [98.5, 100.2, 102.5, 106.8, 114.0, 129.8], "iao_charge": 1.36, "iao_charge_in_the_clean_stack": 1.35}, {"atom": "O142", "bonds_angstrom": {"Al182": 1.704, "Al255": 1.788}, "bond_angles_degrees": [138.3], "iao_charge": -0.95, "iao_charge_in_the_clean_stack": -0.92}, {"atom": "Al252", "bonds_angstrom": {"O208": 1.764, "O198": 1.807, "O207": 1.817, "O188": 1.871}, "bond_angles_degrees": [99.4, 103.2, 104.6, 112.7, 116.6, 120.6], "iao_charge": 1.35, "iao_charge_in_the_clean_stack": 1.36}, {"atom": "O185", "bonds_angstrom": {"Si256": 1.594, "Al210": 1.69}, "bond_angles_degrees": [147.2], "iao_charge": -0.92, "iao_charge_in_the_clean_stack": -0.92}, {"atom": "O188", "bonds_angstrom": {"Al210": 1.822, "Al252": 1.871, "Al254": 1.885}, "bond_angles_degrees": [107.7, 121.1, 128.8], "iao_charge": -0.87, "iao_charge_in_the_clean_stack": -0.91}, {"atom": "Al218", "bonds_angstrom": {"O246": 1.725, "O223": 1.729, "O215": 1.753, "O129": 1.786}, "bond_angles_degrees": [91.2, 95.9, 105.0, 120.2, 120.4, 121.3], "iao_charge": 1.38, "iao_charge_in_the_clean_stack": 1.37}], "new_bonds_angstrom": {"O124–Si256": 1.6, "Al151–O203": 1.93, "O179–Si256": 1.73, "O185–Si256": 1.59, "O188–Al252": 1.87, "O198–Al252": 1.81, "O222–Si256": 1.63}, "broken_bonds_angstrom": {"O117–Al182": 2.78, "O142–Al252": 3.69, "O185–Al252": 3.04, "O188–Al218": 2.92}, "largest_move_of_a_host_atom_angstrom": {"within 5 Å": 1.76, "beyond": 0.81}, "included_correction_for_periodic_images_eV": 0.11, "near_atoms_angstrom": {"Si256": [0.0, 0.0, 0.0], "O185": [0.51, -1.0, -1.13], "O124": [-0.06, -0.41, 1.55], "O222": [0.55, 1.52, -0.22], "O179": [-1.63, 0.24, -0.52], "O142": [2.44, -0.11, 0.48], "Al255": [2.46, 1.65, 0.15], "Al229": [-2.37, 1.82, -0.02], "Si6": [0.77, -0.73, 2.95], "Al210": [0.09, -2.11, -2.34], "Al172": [-2.49, -0.68, -1.83], "Al136": [0.21, 2.9, -1.36], "O125": [-1.92, 2.03, 1.58], "O217": [-2.79, -2.16, -0.73], "O195": [-1.76, 2.91, -1.26], "O193": [-1.44, -1.57, -3.0], "O117": [1.93, -1.83, 2.56], "Al182": [3.46, -1.45, 0.26], "O215": [-0.27, -3.59, -1.45], "O208": [2.52, 0.37, -2.94], "O207": [3.36, -2.23, -1.44], "Al252": [2.91, -1.35, -2.97], "O188": [1.46, -2.41, -3.5], "O246": [-0.18, 4.58, -1.88], "O119": [3.73, -2.98, 1.39], "Si1": [3.14, -2.81, 3.01], "O147": [5.15, -0.82, 0.17], "Al218": [0.74, -4.87, -2.09], "O223": [2.45, -4.86, -1.8], "O198": [4.41, -1.47, -3.97], "Al254": [1.69, -3.84, -4.71], "O129": [0.87, -5.15, -3.85]}}, "higher_forms_without_the_electronic_search": {"r²SCAN": [{"eV_higher": 0.43, "net_spin_moment_mu_B": 0, "new_bonds_angstrom": {"O124–Si256": 1.6, "O179–Si256": 1.66, "O185–Si256": 1.68, "O222–Si256": 1.62}}]}}], "to_add_to_HSE06's_formation_energies_eV": {"with Al from amorphous Al₂O₃ that is in equilibrium with the element O": -7.49}, "charges_tried_and_not_held": {"HSE06": {"0": "an electron lay in the stack's own empty states, wholly or in part"}, "r²SCAN": {"0": "an electron lay in the stack's own empty states, wholly or in part"}}, "agreement_of_the_functionals": {"formation_energies_of_one_sign": "1 of 1"}, "run_times": ["r²SCAN relaxation in our DFT code (255 atoms): 63 s on 16 vCPUs (AMD EPYC).", "search of the defect's forms with the learned potential PET-MAD, 2 runs (255 atoms): 342 to 478 s each on 16 vCPUs (AMD EPYC).", "r²SCAN single point with a search for lower states in our DFT code (255 atoms): 123 s on 16 vCPUs (AMD EPYC).", "r²SCAN rough single points on the proposed forms in our DFT code, 3 runs (255 atoms): 93 to 122 s each on 16 vCPUs (AMD EPYC 9755).", "r²SCAN relaxation in our DFT code, 8 runs (255 atoms): 11 to 21 s each on one H100.", "relaxations with a learned potential, and not DFT, 2 runs (255 atoms): 10 to 18 s each on one shared H100.", "r²SCAN single point with a search for lower states in our DFT code (255 atoms): 11 s on one H100.", "HSE06 relaxation in our DFT code (255 atoms): 289 s on 16 vCPUs (AMD EPYC).", "HSE06 single point with a search for lower states in our DFT code (255 atoms): 433 s on 32 vCPUs (AMD EPYC).", "HSE06 relaxation in our DFT code, 3 runs (255 to 510 atoms): 15 to 64 s each on one H100.", "HSE06 single point with a search for lower states in our DFT code (255 atoms): 32 s on one H100.", "HISS single point with a search for lower states in our DFT code (255 atoms): 47 s on one H100.", "HISS single point with a search for lower states in our DFT code (255 atoms): 512 s on 32 vCPUs (AMD EPYC).", "TASK single point with a search for lower states in our DFT code (255 atoms): 11 s on one H100.", "TASK single point with a search for lower states in our DFT code (255 atoms): 87 s on 16 vCPUs (AMD EPYC).", "HSE06 relaxation in our DFT code (510 atoms): 31 s on one H200."]}